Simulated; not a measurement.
{"formula": "Nb2Mn3Ru", "space_group": "C2", "property": "Mössbauer parameters", "of": {"nucleus": "99Ru"}, "method": {"name": "r²SCAN", "program": "dft", "known_error": "In our tests its isomer shifts missed 11 measured ones by 0.06 mm/s on average, of a range of 1.9."}, "notes": ["The parameters are for atoms at rest. Velocities are for the γ ray of 89.4 keV. The coupling is eQVzz, for the excited level's tabulated quadrupole moment Q of +231 mb (Stone, IAEA, INDC(NDS)-0833, 2021).", "The hyperfine field rests on the calculated magnetic order, leaves out its orbital and dipolar parts, which can be as large, and isn't given as a value. In our tests on two oxides, with parallel spins, it was 0.9 and 2.9 times the measured one.", "The isomer shift is against Ru metal, from the density at the nucleus by a straight line that is fitted to the measured shifts of 11 sites. Four of those are complex ions, which we calculated in salts of our own choice. We haven't compared this nucleus's calculated couplings with measured ones.", "The gradients are those of the magnetic state, whose order, uneven filling of the orbitals or slight distortion can give a site a gradient or an asymmetry that the structure's symmetry forbids.", "The remaining notes are on the crystal's structure and ground state.", "A non-collinear magnetic order, of which none was calculated, may be lower.", "r²SCAN can give a metal moments that are too large, or that the real one lacks, and can choose the wrong order.", "r²SCAN's large moments on Mn made several metals' volumes over 5% too large in our tests."], "caution": "The crystal's structure or ground state is in some doubt; see the notes after the results.", "values": {"sites": {"Ru": {"isomer_shift_mm_per_s": 0.21, "quadrupole_coupling_mm_per_s": -0.09, "Vzz_1e21_V_per_m2": -1.14, "asymmetry": 0.16, "Vzz_axis": "at 38° to its shortest bond (to Mn)", "contact_hyperfine_field_T": null}}}, "structure": {"cell": {"a": 8.688, "b": 4.955, "c": 5.026, "beta": 124.52}, "sites": [["Nb", "4c", 0.1229, 0, 0.3721], ["Mn", "2a", 0, 0.5059, 0], ["Mn", "4c", 0.2458, 0.2691, 0.0036], ["Ru", "2b", 0, 0.5183, 0.5]], "relaxed_in": "r²SCAN", "starting_structure": "a calculated one from the Alexandria database"}, "ground_state": {"method": "r²SCAN", "program": "dft", "energy_above_hull_meV_per_atom": 31, "magnetic_order": "antiferromagnetic"}, "notes_on_the_results": {"notes": ["At Ru the calculation gives a contact hyperfine field of zero.", "By Löwdin's projections, Ru's d orbitals hold 7.41 electrons, and dxy + dx²−y² − (dxz + dyz)/2 − dz² is −0.07, with z along the axis of Vzz. These counts move charge from anions to cations, so they compare only between sites with like neighbours, and to about 0.03 electron. A positive imbalance makes Vzz more positive, but uneven p orbitals, which aren't counted, often outweigh it.", "The remaining notes are on the crystal's structure and ground state.", "The crystal's relaxation began in space group C2/m with 6 atoms in the primitive cell, and didn't keep that symmetry.", "The crystal lies 31 meV per atom above another structure of this formula, one from OQMD in space group P6_3/mmc.", "The starting and relaxed structures are both distorted forms of one more symmetric crystal, but about different axes of it. The given structure, and any values by direction, are those of one domain of that distortion. A mixture of domains, or warmth, could average the distortion out."]}, "run_times": {"this_property": ["r²SCAN single point with electric field gradients, 2 runs (12 atoms, spin-polarised): 1.9 min (500 k-points) and 2.5 min (1,183 k-points) on 16 vCPUs (Intel Xeon).", "r²SCAN single point (12 atoms, 500 k-points, spin-polarised): 56 s on 16 vCPUs (AMD EPYC).", "Together these used 86 vCPU-minutes."]}}